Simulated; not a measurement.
{"formula": "C11H8BrHgI2N3O", "space_group": "C2/m", "property": "orbital make-up of the electronic states", "method": {"name": "r²SCAN+rVV10, with Löwdin's projections of the states", "program": "our DFT code", "known_error": "In our tests on 61 crystals, our DFT code and VASP agreed within 0.05 eV on a centre and 1 point on a share nine times in ten, but another choice of orbitals often changes a share by 10 to 60% of itself, and typically moves a centre by 0.1 eV, or by 0.3 for an early metal's d and 0.7 for a metal's p."}, "notes": ["Our DFT code projects the states on free atoms' orbitals, made orthogonal by Löwdin's method, and our own script averages over energy, so counts and shares are approximate.", "A shell's centre is the mean energy of the middle 80% of its filled states, over all its element's atoms, and its marks are the means around their 10% and 90% points. Its count includes its share of the bonds, so a formally empty shell has one too.", "What a shell has below the lowest energy that is counted, as in the 2s bands of N, O and F, is left out, so its count can be short.", "Energies are from the valence-band top, and states are counted down to −12 eV, or −17 for Hg 5d. A shell may have gaps between its marks, so its centre is a mean and needn't be a level. Weight in a distant band can pull a mark far out, and the centre too.", "The shares of the highest filled and the lowest empty state are means over any states that are degenerate with them. Those within 0.3 eV can differ, since a flatter band nearby can outweigh that state.", "The rest of the states lies in shells that aren't named, such as most elements' outer s, or in no orbital, as between the atoms. At the lowest empty state it is so large that the named shells are a poor description. Most metals' empty p shells aren't projected on, so their neighbours' counts and shares take in part of that weight.", "These states are calculated without spin–orbit coupling, which would split Br 4p, Hg 5d and I 5p.", "The remaining notes are on the crystal's structure and ground state.", "In a crystal of molecules, the gap in r²SCAN+rVV10 was typically 35 to 45% narrower than by G₀W₀ in our tests."], "structure": {"cell": {"a": 13.508, "b": 6.651, "c": 17.488, "beta": 102.15}, "sites": [["Hg", "4i", 0.158, 0, 0.4497], ["C", "4i", 0.1389, 0, 0.8618], ["C", "4i", 0.148, 0, 0.9424], ["C", "4i", 0.1977, 0, 0.2642], ["C", "4i", 0.1976, 0, 0.1207], ["C", "4i", 0.2234, 0, 0.8279], ["C", "4i", 0.245, 0, 0.9905], ["C", "4i", 0.2521, 0, 0.205], ["C", "4i", 0.3186, 0, 0.8771], ["C", "4i", 0.3308, 0, 0.9575], ["C", "4i", 0.3468, 0, 0.3552], ["C", "4i", 0.4003, 0, 0.2953], ["O", "4i", 0.1052, 0, 0.102], ["N", "4i", 0.2463, 0, 0.3392], ["N", "4i", 0.2636, 0, 0.0718], ["N", "4i", 0.3534, 0, 0.221], ["H", "4i", 0.0636, 0, 0.8248], ["H", "4i", 0.0814, 0, 0.9673], ["H", "4i", 0.1156, 0, 0.2512], ["H", "4i", 0.2156, 0, 0.7649], ["H", "4i", 0.3374, 0, 0.1002], ["H", "4i", 0.3855, 0, 0.4163], ["H", "4i", 0.4056, 0, 0.9951], ["H", "4i", 0.4824, 0, 0.3085], ["I", "4i", 0.0331, 0, 0.6273], ["I", "4i", 0.3165, 0, 0.5723], ["Br", "4i", 0.4368, 0, 0.8343]], "relaxed_in": "r²SCAN+rVV10", "starting_structure": "a measured one from the Crystallography Open Database"}, "values": {"filled_shells": {"Hg 5d": {"electrons_per_atom": 9.9, "centre_eV": -6.45, "lower_mark_eV": -6.9, "upper_mark_eV": -5.5}, "C 2p": {"electrons_per_atom": 2.6, "centre_eV": -5.17, "lower_mark_eV": -9.2, "upper_mark_eV": -1.2}, "O 2p": {"electrons_per_atom": 4.6, "centre_eV": -3.09, "lower_mark_eV": -6.4, "upper_mark_eV": -0.6}, "N 2p": {"electrons_per_atom": 3.4, "centre_eV": -5.05, "lower_mark_eV": -9.6, "upper_mark_eV": -1.2}, "H 1s": {"electrons_per_atom": 0.6, "centre_eV": -6.21, "lower_mark_eV": -9.4, "upper_mark_eV": -3.4}, "I 5p": {"electrons_per_atom": 5.5, "centre_eV": -1.68, "lower_mark_eV": -3.9, "upper_mark_eV": -0.8}, "Br 4p": {"electrons_per_atom": 5.0, "centre_eV": -2.39, "lower_mark_eV": -5.4, "upper_mark_eV": -0.9}}, "shares_within_0.3_eV_of_the_valence_band_top_percent": {"C 2p": 65, "N 2p": 19, "O 2p": 9, "Br 4p": 5, "I 5p": 1, "the rest": 1}, "shares_within_0.3_eV_of_the_conduction_band_bottom_percent": {"N 2p": 32, "C 2p": 31, "I 5p": 13, "O 2p": 4, "the rest": 20}, "shares_of_the_highest_filled_state_percent": {"C 2p": 72, "N 2p": 15, "O 2p": 7, "Br 4p": 5, "the rest": 1}, "shares_of_the_lowest_empty_state_percent": {"I 5p": 40, "N 2p": 3, "C 2p": 2, "Hg 5d": 2, "H 1s": 1, "the rest": 53}}, "ground_state": {"method": "r²SCAN+rVV10", "program": "our DFT code", "energy_above_hull_meV_per_atom": 264, "magnetic_order": "none"}, "run_times": {"this_property": ["Our DFT code, r²SCAN+rVV10 single point with density of states (54 atoms, 75 k-points, 400-point k-mesh for the density of states): 6.3 min on 16 vCPUs (Intel Xeon)."]}}